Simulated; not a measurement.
{"formula": "Ba4Bi3ScO12", "space_group": "Im-3m", "property": "electric field gradients and quadrupole couplings", "method": {"name": "r²SCAN", "program": "dft", "known_error": "In our tests on 74 crystals, 83 quadrupole couplings of various elements lay typically 10% from the measured ones, and within 25% four times in five, though small ones can be far off."}, "notes": ["The gradients are for atoms at rest. Vzz is the tensor's principal value of largest size. A coupling is the size of eQVzz/h, for the isotope's tabulated quadrupole moment Q (Stone, IAEA, INDC(NDS)-0833, 2021, and for Bi arXiv:2503.19488). A site's number counts its element's sites in the structure's order. The gradients are calculated with harder PAW data than usual, which can change the gradients at elements other than Bi by about a tenth.", "Spin–orbit coupling is left out, which can move the gradients at and beside Bi. In our tests it moved some heavy elements' by next to nothing, and Bi's in Bi₂Se₃ by over half."], "caution": "Some of these results are doubtful; see the notes after them.", "values": {"sites": {"Ba": {"Vzz_1e21_V_per_m2": -3.96, "asymmetry": 0.0, "isotope": "137Ba", "quadrupole_coupling_size_MHz": 22.6, "highest_NQR_line_MHz": 11.3}, "Bi": {"Vzz_1e21_V_per_m2": -13.3, "asymmetry": 0.0, "Vzz_axis": "along ⟨100⟩ (towards a neighbouring O)", "isotope": "209Bi", "quadrupole_coupling_size_MHz": 136, "highest_NQR_line_MHz": 22.6}, "Sc": {"Vzz_1e21_V_per_m2": 0.0}, "O1": {"Vzz_1e21_V_per_m2": 12.5, "asymmetry": 0.0, "isotope": "17O", "quadrupole_coupling_size_MHz": 7.76, "highest_NQR_line_MHz": 2.33}, "O2": {"Vzz_1e21_V_per_m2": 7.17, "asymmetry": 0.0, "isotope": "17O", "quadrupole_coupling_size_MHz": 4.44, "highest_NQR_line_MHz": 1.33}}}, "structure": {"cell": {"a": 8.571}, "sites": [["Ba", "8c", 0.25, 0.25, 0.25], ["Bi", "6b", 0, 0.5, 0.5], ["Sc", "2a", 0, 0, 0], ["O", "12d", 0.25, 0, 0.5], ["O", "12e", 0.2476, 0, 0]], "relaxed_in": "r²SCAN", "starting_structure": "a calculated one from the Alexandria database"}, "ground_state": {"method": "r²SCAN", "program": "dft", "energy_above_hull_meV_per_atom": 47, "magnetic_order": "none"}, "notes_on_the_results": {"notes": ["Among the atoms of Bi, Vzz lies along 3 different directions.", "By Löwdin's projections, Bi's p orbital along the axis of Vzz holds 0.57 electrons, and the two across it 0.55 each on average. These counts move charge from anions to cations, so they compare only between sites with like neighbours, and to about 0.03 electron. In our tests an imbalance of under 0.2 electron followed the gradient poorly.", "At Ba, O1 and O2, a coarser mesh of k-points may change the gradient by up to a quarter, or by 0.04 × 10²¹ V/m² where it is small.", "The remaining notes are on the crystal's structure and ground state.", "By the formula's charges, its Bi has a partly filled s shell, so in the real crystal those ions may split into two valences and open a gap. In our tests BaBiO₃, SrBiO₃ and BiO₂ were metals with one Bi site, but had gaps in lower forms with two."]}, "run_times": {"this_property": ["r²SCAN single point with electric field gradients (20 atoms, 9×9×9 k-mesh, 800 eV cutoff): 23 s on 16 vCPUs (Intel Xeon).", "r²SCAN single point with electric field gradients (20 atoms, 7×7×7 k-mesh, 800 eV cutoff): 1.8 min on 4 vCPUs (Intel Xeon).", "r²SCAN single point (20 atoms, 7×7×7 k-mesh): 32 s on 4 vCPUs (Intel Xeon).", "Together these used 15 vCPU-minutes."]}}